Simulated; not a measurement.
{"formula": "Ca8Ni2Zn", "space_group": "Cm", "property": "relaxed structure and formation energy", "method": {"name": "r²SCAN", "program": "dft", "known_error": "On alloys and other crystals with few anions or none in our tests, it missed measured formation enthalpies by 0.05 eV per atom and volumes by 1.5% on average. Its competing phases and elements may have used any of our builds. Put on one zero, their energies agreed within 0.13 meV per atom in nine of ten, but about one magnetic run in fifty ended in another state."}, "notes": ["A learned potential took the relaxation's first steps, and DFT finished it. No distortion of lower symmetry was looked for, except any that an order of spins or orbitals brings, so the crystal may be unstable against one.", "The hull is built from a list of measured and predicted phases of these elements, in the same method. Most of those were relaxed by a learned potential and then loosely by DFT, which in a few left the potential's cell as it was.", "In our tests the cohesive energies of 22 transition metals missed by 0.4 eV per atom on average, and a compound carries its elements' errors in proportion.", "The states at the Fermi level are averaged over about 0.1 eV.", "A label such as Ca1 counts that element's sites, in the structure's order.", "The formation energy is relative to fcc Ca, ferromagnetic fcc Ni and hcp Zn.", "Our list of phases has no other structure of this formula, so none was compared."], "structure": {"cell": {"a": 8.904, "b": 13.127, "c": 5.927, "beta": 104.44}, "sites": [["Ca", "2a", 0, 0, 0], ["Ca", "2a", 0.2528, 0, 0.6013], ["Ca", "4b", 0.1229, 0.2647, 0.7962], ["Ca", "4b", 0.3233, 0.3663, 0.3835], ["Ca", "4b", 0.4244, 0.1348, 0.2054], ["Ni", "4b", 0.1253, 0.1866, 0.301], ["Zn", "2a", 0.6253, 0, 0.9057]], "relaxed_in": "r²SCAN", "before_relaxation": {"source": "a calculated one from the Alexandria database", "space_group": "Cm", "cell": {"a": 8.945, "b": 13.206, "c": 5.929, "beta": 104.71}, "sites": [["Ca", "2a", 0, 0, 0], ["Ca", "2a", 0.2483, 0, 0.601], ["Ca", "4b", 0.1213, 0.2639, 0.7967], ["Ca", "4b", 0.3227, 0.3665, 0.3833], ["Ca", "4b", 0.4218, 0.1343, 0.2062], ["Ni", "4b", 0.1233, 0.1869, 0.3011], ["Zn", "2a", 0.6238, 0, 0.9094]]}}, "values": {"formation_energy_eV_per_atom": 0.013, "energy_above_hull_meV_per_atom": 107, "cohesive_energy_eV_per_atom": 2.48, "band_gap_eV": 0.0, "states_at_fermi_level_per_eV_per_atom": 0.75, "unenhanced_sommerfeld_coefficient_mJ_per_K2_per_mol_of_atoms": 1.76, "density_g_per_cm3": 2.49, "volume_Å3_per_atom": 30.5, "magnetic_order": "none", "dimensions_of_bonding": 3, "is_polar": true, "nearest_neighbours_Å": {"Ca–Ni": 2.91, "Ca–Zn": 3.15}, "neighbours": {"Ca1": "2 Ni at 3.07 Å, 1 Zn at 3.24 Å and 10 Ca at 3.54 to 4.07 Å", "Ca2 and Ca5": "2 Ni at 2.92 to 3.07 Å, 1 Zn at 3.33 to 3.36 Å and 8 Ca at 3.41 to 3.94 Å", "Ca3": "2 Ni at 3.11 and 3.16 Å, 1 Zn at 3.15 Å and 8 Ca at 3.57 to 3.93 Å", "Ca4": "2 Ni at 2.91 and 2.93 Å (109° apart), 7 Ca at 3.41 to 3.74 Å and 1 Zn at 3.42 Å", "Ni": "8 Ca at 2.91 to 3.16 Å [square antiprism]", "Zn": "8 Ca at 3.15 to 3.42 Å"}, "lowest_mixture_of_other_formulas": [{"formula": "Ca8Ni3Zn", "space_group": "Cm", "share_of_atoms": 0.727, "formation_energy_eV_per_atom": -0.108, "structure_is_from": "our own calculations"}, {"formula": "Ca", "share_of_atoms": 0.182}, {"formula": "Ca2Zn", "space_group": "I4/mmm", "share_of_atoms": 0.091, "formation_energy_eV_per_atom": -0.171, "structure_is_by_analogy": true}], "energy_above_that_mixture_meV_per_atom": 107}, "notes_on_the_results": {"notes": ["No lower state came from starting with parallel spins. The first, coarse run had moments, which died in the relaxation."]}, "run_times": {"relaxation_and_ground_state": ["The learned potential PET-OMat, first guess at the structure, which DFT may not use (11 atoms): 9 s on 4 vCPUs (AMD EPYC).", "r²SCAN single point, 2 runs (11 atoms): 18 s (96 k-points, light settings) and 57 s (30 k-points, spin-polarised) on 4 vCPUs (AMD EPYC).", "r²SCAN single point, 3 runs (11 atoms): from 19 s (96 k-points, spin-polarised, light settings) to 22 s (324 k-points) on 16 vCPUs (AMD EPYC), summing to 62 s.", "r²SCAN relaxation, 2 runs (11 atoms, 135 k-points, spin-polarised, 4 steps): 59 to 61 s each on 16 vCPUs (AMD EPYC).", "r²SCAN single point with band energies (11 atoms, 150 k-points, bands at 219 k-points): 45 s on 16 vCPUs (AMD EPYC).", "Together these used 66 vCPU-minutes."]}}